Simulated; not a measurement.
{"formula": "C7H4S3", "space_group": "C2/c", "property": "effective masses", "method": {"name": "r²SCAN+rVV10 without spin–orbit coupling or phonons, as the bare bands' conductivity masses, averaged over each edge's carriers at 300 K", "program": "The DFT code and BoltzTraP2 26.3.1"}, "notes": ["A carrier's mass is the harmonic mean over directions.", "The distance to the next band is the least at one k-point, among the states within 0.1 eV of the edge.", "Values are capped at 50 mₑ. A heavier mass is only rough, and the interpolation's noise can make it far too light.", "Coordinates of k are in the reciprocal axes of the conventional cell."], "caution": "The crystal's structure or ground state is in some doubt; see the notes after the results.", "structure": {"cell": {"a": 13.361, "b": 7.395, "c": 15.032, "beta": 104.99}, "sites": [["C", "8f", 0.0036, 0.2037, 0.1202], ["C", "8f", 0.0043, 0.2708, 0.0344], ["C", "8f", 0.0762, 0.0901, 0.3686], ["C", "8f", 0.077, 0.2246, 0.5413], ["C", "8f", 0.1556, 0.0422, 0.4433], ["C", "8f", 0.1567, 0.1082, 0.5309], ["C", "8f", 0.2343, 0.0593, 0.613], ["H", "8f", 0.0659, 0.2413, 0.1793], ["H", "8f", 0.0669, 0.3565, 0.0255], ["H", "8f", 0.0758, 0.038, 0.3012], ["H", "8f", 0.2173, 0.048, 0.9365], ["S", "8f", 0.0849, 0.3085, 0.6513], ["S", "8f", 0.1668, 0.4177, 0.8766], ["S", "8f", 0.2176, 0.163, 0.711]], "relaxed_in": "r²SCAN+rVV10", "starting_structure": "a measured one from the Crystallography Open Database"}, "values": {"electron_mass_mₑ": 8.4, "electron_masses_by_direction_mₑ": {"at 3° from the normal to the bc plane": 5.5, "along b": 11, "at 3° from c": 12}, "electron_density_of_states_mass_mₑ": 8.9, "effective_density_of_conduction_states_at_300_K_per_cm3": 6.6e+20, "conduction_bottom_at": "zone-boundary point k = (1, 0, 0)", "distance_to_the_next_conduction_band_eV": 0.0, "hole_mass_mₑ": 4.4, "hole_masses_by_direction_mₑ": {"along a": 2.5, "along b": 3.7, "normal to the ab plane": "over 50"}, "hole_density_of_states_mass_mₑ": 6.3, "effective_density_of_valence_states_at_300_K_per_cm3": 4e+20, "valence_top_at": "zone-boundary point k = (0.5, 0.5, −0.5)", "distance_to_the_next_valence_band_eV": 0.0}, "ground_state": {"method": "r²SCAN+rVV10", "program": "dft", "energy_above_hull_meV_per_atom": 172, "magnetic_order": "none"}, "notes_on_the_results": {"notes": ["The conduction band comes within 0.02 eV of its bottom at the zone-boundary point k = (0.5, 0.5, −0.5) too.", "Holes, whose edge lies at the zone-boundary point k = (0.5, 0.5, −0.5): 2.52 mₑ along a, 3.72 along b and 110 normal to the ab plane, with a harmonic mean of 4.45. Their density-of-states mass, with all bands and valleys, is 6.31 mₑ. At the edge's own wavevector, the next band lies 0.28 eV lower. Among the states within 0.1 eV of the edge, that vertical distance falls to zero.", "The remaining notes are on the crystal's structure and ground state.", "In our tests on crystals of molecules, so narrow a gap in r²SCAN+rVV10 was typically 25 to 40% narrower than HSE06's, which may itself be too narrow."], "on_the_method": {"known_error": "We have no test on crystals of molecules or on bands as narrow as its electrons' and holes', whose masses depend strongly on the functional, and whose real carriers often hop as small polarons."}}, "run_times": {"this_property": ["r²SCAN+rVV10 single point with band energies, 6 runs (56 atoms, 15 k-points): from 13 s (bands at 14 k-points) to 93 s (bands at 320 k-points) on 16 vCPUs, summing to 4.8 min.", "BoltzTraP2, band interpolation and Boltzmann transport (56 atoms, 10 bands, 447 irreducible k-points): 10 s on 4 vCPUs (AMD EPYC).", "Together these used 78 vCPU-minutes."]}}